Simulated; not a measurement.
{"film": "Ni", "face": "Ni(111)", "precursor": "Ni(iPr-dad)2", "co_reactants": ["HCOOH"], "abbreviations": {"iPr-dad": "1,4-diisopropyl-1,4-diazabutadiene, C8H16N2"}, "about": "A calculated cycle of thermal atomic layer deposition (ALD), in growth on one face of the film itself, so it says nothing of nucleation on another material. Its values are calculated, and use a measurement only where they say so. The precursor and the process may never have been tried, and volatility wasn't calculated. * marks an adsorbed species, (g) a gas and (s) a solid. Formulas show which atoms are joined, and no multiple bonds.", "caveat": "In rev-vdW-DF2's tests of this slab with Cl, CO and an adatom, a finer k-mesh than the energies' moved an energy of adsorption by up to 0.01 eV (0.8%), a wider cell (where the site was the same) by 0.007 eV (0.4%), and more held layers by 0.01 eV (0.6%), where the percentages are of those energies' mean size. r²SCAN+rVV10 makes the clean slab a stronger magnet than rev-vdW-DF2 does (0.81 μB an atom against 0.65), and can stand apart on it: counted from CH₄ and H₂, it puts a C atom 0.48 eV higher, against at most 0.13 on the pure metals without spin.", "series": ["Thermal ALD on Ni(111) with HCOOH, in which the metal's precursor changes", "Thermal ALD on Ni(111) from Ni(iPr-dad)2, in which the co-reactant changes", "Thermal ALD from Ni(iPr-dad)2 and HCOOH, in which the film or its face changes"], "conditions": "Ni(iPr-dad)2 at 10 Pa for 2 s, then HCOOH at 100 Pa for 10 s, each followed by 5 s in vacuum.", "method": {"slab": "The slab was cut from the crystal at rev-vdW-DF2's lattice (a = 3.497 Å), and is 6.1 Å thick, with its lowest 50% of atoms held. It's a magnet in rev-vdW-DF2, with up to 0.7 μB on an atom, and the learned potentials that proposed its structures take no spin.", "dft": "Plane-wave PAW DFT in our DFT code. Each adsorbed fragment and each step was calculated alone on a slab about 11 to 14 Å wide. Learned potentials proposed poses and paths, and rev-vdW-DF2 gave the structures and the adsorbates' harmonic vibrations. r²SCAN+rVV10, optB88-vdW and RPBE are single points on those. optB88-vdW is close kin to rev-vdW-DF2, so their agreement shows little. RPBE has no dispersion, and can leave a molecule unbound on those structures, which acts as a false barrier to its landing, so its kinetics means little for bulky precursors.", "network": "The steps were listed by rule: the loss of each ligand, the scissions of small fragments, chosen transfers of H and of ligands, and the ways to volatile products. A step outside that list may be faster. A metal complex or silane that any of our cycles doses is taken only in the pose in which it lands, even where a step makes it on the face. Some have a form that is lower by 0.2 to about 2 eV, so such a step can be far too slow. A larger ligand breaks down only by the one or two routes that a rough search with the learned potential PET-MAD found easiest, and takes H in one order. That choice matters: for one Ru precursor, adding other cycles' carbon fragments cut the growth 7 to 600 times, and the precursor's own deposition thousands of times.", "rates": "Harmonic transition-state theory, on the adsorbates' own modes less a saddle's lowest, with those under 50 cm⁻¹ raised to that, and ideal gases with their full entropy. There's no tunnelling, and equivalent paths count once. Diffusion and a molecule's landing in its adsorbed state are assumed to have no barrier. An atom joins or leaves a solid, with no barrier, as a bare adatom. On a flat face a lone one usually lies well above the solid, so the last ligand may leave more easily at a real step or island. A metal atom can also do so with one of the face's O, as at a kink, and in a further run with one halogen. Either can give etching, which may or may not be real. Where DFT's layers of a compound film's own elements, or of Al or Zn, gather into islands, atoms also pass straight between those and the solids, which can speed etching as well as growth, though a step's values are a lone adatom's. Other atoms first have to leave theirs.", "simulation": "Our own mean-field rate equations, with 15 sites a nm² and nothing fitted to measurements, ran from the clean face for up to 100 cycles. Residues can go on building up for thousands, so even a growth that isn't marked as still changing may later fall, or stop. By-products never return, one with a metal, Si or B but no C or H leaves no faster than its vapour pressure in that functional allows (where it isn't also a reactant, and the calculated solids and 100 Pa of O2 can make it up; RPBE's is often many powers of ten above the others', and can give false etching), and the face keeps its structure. In a cycle, residues stay on top and block the face, and a solid that their chemical potentials favour is only noted. The precursor was also run by itself, on the steps that all its cycles on this face share, and once more with its metal's carbides, nitrides, oxides and phosphides free to grow and one atomic layer of the film within reach. Any carbon of its own can also become graphite, with no barrier, in a third such run, and in no other. In those three its own O, and its N except on a nitride, are crowded as its other fragments are. No other solid has a surface of its own, so the model can miss the growth of an oxide that ends a real window. The cycles ended sooner only where they repeated exactly, or were very slow to integrate. Any others are marked as still changing if their deposit varied by over 5% plus 0.005 atoms a nm² in the last 30, unless they swing. A swing's mean can depend on the time steps. Bare foreign adatoms that are under 1e-20 a site name no solid, unless the face also holds islands of them, or bare carbon chains.", "crowding": "A fragment's binding weakens as in DFT's layers of it, or of one with the same two or more atoms other than H, and steeply beyond the densest, which a small cell can make too sharp for a large ligand. Any other, and NH3, is raised by the layer's spreading pressure times its van der Waals footprint, and if it's volatile by at most its binding. Any attraction in DFT's layers is left out, unless single atoms gather into islands. A gas with a calculated vapour pressure counts as volatile above 1e-4 Pa, a sharp switch that can itself start or stop the growth. Only this cycle's own layers lend their curves, so another cycle on this face may crowd the same fragment differently. A molecule that may lie on top of the layer takes almost no room, so one that evaporates slowly can pile up past a layer. A metal complex's saddle is raised as its reactants are, and any other by the mean of its two sides. There are no hydrogen bonds between unlike species, so NH3 and H2O are hindered too much. In 5678 of our rev-vdW-DF2 calculations of a fragment or a saddle in a layer of another, made after this rule was chosen, the mean rise was 0.52 eV, and 0.80 eV by this rule, whose mean error was 0.50 eV (77% of the rises' mean size). 40% of those layers were of O, CO, Cl or F, and 75% on pure metals. A full layer can jam, since a step's products need their whole size in it, which can give a false lack of growth. Growth can be very sensitive to those sizes: making one residue 7% smaller cut one cycle's a hundredfold, and giving fragments that differ only in H their own sizes, in place of one, moved some onsets by over 200 K, in several functionals alike. The model also assumes that H crowds only H, that bare metal atoms crowd only each other, that a co-reactant's own O, N, halogen, Si, B, Al or Zn species crowd only each other (but for O beside a halide or oxide precursor), and that all the rest crowd each other. In DFT's layers those groups do crowd each other. The assumption stands in for a real layer's defects and for reactions on top of it, so the groups' amounts can add up to more than a real face holds. One further run has a single group. Where a layer was calculated in two cells, and its lone fragment binds more strongly in the wider one than in the narrower, that gain is left out, as is any smaller repulsion."}, "checks_against_measurements": ["This model missed our pass mark against published processes (70% of each outcome right, and temperatures within 50 K, better than guessing their median and 75% in order). So did an earlier version, whose cases guided its changes. It ran at its own doses, on flat faces, and is fitted to no case, but wasn't built blind to any. Growth counted, self-limited or not, at any temperature that the paper tried, unless one foreign solid stayed favoured. The figures are rev-vdW-DF2's. Its new cases are too few for a pass. Of 6 processes that grew the metal, it grew it in 3, but all of those are just old cases with one more dose. In 6 that grew an oxide or a nitride, it grew no metal, but nothing else either. For 7 precursors, its temperatures of decomposition were a mean 219 K from the published ones (42% of the absolute temperature; +162 K with its sign), or 120 K (23%; +40 K) if their carbon can become graphite, against 85 K for guessing their median. Many of the published ones are only upper bounds, and one is disputed. On the old cases, which are no test of the changes, it grew the metal in 19 of the 24 that did (RPBE in 4, and rev-vdW-DF2 in 2 if every adsorbate crowds every other), and wrongly in 3 of the 11 that didn't. It was off by 78 K (16%; +58 K) in 18 lowest reported temperatures of growth, against 47 K for guessing, and by 267 K (50%; +255 K) in 8 of decomposition, or 126 K (24%; +37 K) with graphite, against 86 K. Temperatures outside 50 to 650 °C count as those ends, and without graphite 9 of the 15 precursors didn't decompose below 650 °C. Most of the processes that grew the metal burn the ligands of Ru, Rh or Ir, and none confirms the model's growth from a chloride, or of a silicide or an aluminide.", "The model also missed our pass mark on published processes for Co, Cu, Ni, Pt, W and four nitrides, with no silicide or aluminide among them. They were listed beforehand, but the model was then changed after runs on closely related cycles, and a few weren't calculated. In rev-vdW-DF2 it grew the metal in 13 of 15 that did (7 if every adsorbate crowds every other, and 4 in RPBE), though two of those were only a Cu precursor's own decomposition. The count stayed at 13 until more of nitrogen's steps were added, which made it 14, but that came after these results had been seen, so the gain is no test. It grew the metal in just 2 of 12 more that had been set aside as poorer tests. It grew a conducting nitride in 2 of 10 that did, and only from 450 °C. Of 28 that gave an oxide, another nitride or nothing, it wrongly grew the conductor in 11 (4 with that crowding), and nothing in 14. With O₂ or O₃ as the only co-reactant, all 12 processes of Co, Cu, Ni and W really gave oxides, but it gave the metal in 7. It was off by a mean 122 K (23% of the absolute temperature; +89 K with its sign) in 11 lowest reported temperatures of growth, most of all on the nitrides, against 79 K for guessing their median. In 11 temperatures of decomposition, many only bounds and none on Cu or Ni, it was off by 264 K (51%; +264 K), or 135 K (26%; +84 K) with graphite, against 66 K. Those figures count as 650 °C the 2 that didn't grow below that, and the 7 that didn't decompose (1 with graphite).", "Against the tabulated enthalpies of 26 whole reactions of 12 precursors (halides, carbonyls and RuO₄), for each molecule of precursor, the mean absolute error was 1.57 eV (47% of the mean size) in rev-vdW-DF2, 1.59 (47%) in r²SCAN+rVV10, 1.94 (57%) in optB88-vdW and 1.76 (52%) in RPBE. Every one was too far uphill in every method, so the methods' spread doesn't show this error. VASP repeated three of them in all but RPBE, and was a further 0.05 to 0.36 eV uphill (2% to 13% of the error). In rev-vdW-DF2, 93 differences between them of over 0.3 eV (5.1 on average) were 15% off, and 95% had the right sign. So rev-vdW-DF2 missed our pass mark (0.5 eV and 15%). For 3 that burn two precursors' ligands, the mean absolute error was 5.53 eV (8.9% of the mean size) in rev-vdW-DF2, 4.46 (7.1%) in r²SCAN+rVV10, 5.67 (9.1%) in optB88-vdW and 4.88 (7.8%) in RPBE. So rev-vdW-DF2 missed our pass mark (the same).", "Against 15 barriers of small molecules on Ru, Rh, Ir and NiAl, derived from measurements (three are those of functionals that match molecular beams, one of them RPBE), the mean absolute error was 0.41 eV (46% of the mean size) in rev-vdW-DF2, 0.50 (55%) in r²SCAN+rVV10, 0.35 (39%) in optB88-vdW and 0.16 (18%) in RPBE. On average rev-vdW-DF2 put the 7 from the gas 0.56 eV (77%) too low, the 5 splittings on the surface 0.29 eV (31%) too low and the 3 recombinations 0.28 eV (22%) too high. In rev-vdW-DF2, 29 differences between them of over 0.2 eV (0.87 on average) were 58% off, and 86% had the right sign. So rev-vdW-DF2 missed our pass mark (0.2 eV and 25%, with differences under 50% off and 85% right in sign). RPBE met it. Trends between faces are barely tested. No measured case had a halogen, a precursor or a large ligand, or was on Mo or a silicide.", "Against 9 binding energies of H, O and small molecules on Ru, Rh and Ir, derived from measurements, the mean absolute error was 0.33 eV (29% of the mean size) in rev-vdW-DF2, 0.49 (43%) in r²SCAN+rVV10, 0.33 (29%) in optB88-vdW and 0.29 (25%) in RPBE. In rev-vdW-DF2, all of them were too strong. RPBE's error is mostly that of NH₃ and two alkanes, which it binds too weakly or not at all. In rev-vdW-DF2, 7 differences between them of over 0.2 eV (0.61 on average) were 25% off, and 100% had the right sign. So rev-vdW-DF2 missed our pass mark (0.2 eV and 25%, with differences under 50% off and 85% right in sign). Trends between faces are barely tested. No measured case had a halogen, a precursor or a large ligand, or was on Mo or a compound."], "this_network": {"fragments": 98, "steps": {"with a saddle": 146}, "layers": 18}, "how_steps_are_given": "Each functional's list is the reaction energy and the barrier (electronic, in eV), and log10 of the rate constant per second at 200, 300 and 400 °C. All are for the bare face, and count from reactants that lie apart, so crowding changes them. A rate is the constant times each reactant's coverage, and a landing's is for one site at its dose's pressure. The bonds and the prefactor are rev-vdW-DF2's, and the prefactor goes with the electronic barrier at 300 °C. The lists of fastest steps rank only scissions, chosen transfers and desorption, and not additions or most other reverse steps, which may be faster.", "cycle": {"simulation": "rev-vdW-DF2's at 375 °C", "outcome": "self-limited growth", "its last cycle's balance for each Ni atom, to two figures, without traces but with side reactions, which an endless supply of gas can make huge": "Ni(iPr-dad)2(g) + 1.2e+06 HCOOH(g) → Ni(s) + 0.072 C2H4(g) + 1.2e+06 CO2(g) + 4 HCN(g) + 2900 CO(g) + 1.2e+06 H2(g) + 2900 H2O(g)", "route": "One closed route along that cycle's net flows, for one unit of Ni. Others run beside it, so its net reaction needn't be the balance.", "net": {"reaction": "Ni(iPr-dad)2(g) + 12 HCOOH(g) → Ni(s) + 4 HCN(g) + 24 CO(g) + 26 H2(g)", "electronic energy, and free energy at 200, 300 and 400 °C with each gas at 1 bar, in eV": {"rev-vdW-DF2": [39.52, 5.25, -0.46, -6.22], "r²SCAN+rVV10": [43.11, 8.85, 3.13, -2.62], "optB88-vdW": [37.27, 3.0, -2.71, -8.47], "RPBE": [32.91, -1.36, -7.07, -12.82]}, "agreement": "The functionals disagree on the sign at 300 °C, where they differ by up to 10.20 eV, or 305% of its mean size.", "by_other_methods": {"about": "Enthalpy at 298 K, partly from measurement. The gases and the solid's free atoms are in each method, in Gaussians, with rev-vdW-DF2's vibrations. The atoms condense by their elements' measured enthalpies of sublimation (CRC Handbook, 2000), and a compound forms from its elements in rev-vdW-DF2. It has no spin–orbit coupling, whose lowering of a heavy atom would put deposition further downhill. No rate or simulation uses it. Against the tabulated enthalpies of 12 reductions of gaseous halides and oxides by H₂, the mean absolute error was 0.46 eV (20% of the mean size) in ωB97M-V, 0.55 (23%) in ωB97M(2) and 0.35 (15%) in CCSD(T). So ωB97M-V missed our pass mark (0.5 eV and 15%). On the 26 reactions by which the slabs' methods were checked, the mean absolute error was 0.72 eV (21% of the mean size) in ωB97M-V, 0.85 (25%) in ωB97M(2) and 0.32 (9.4%) in CCSD(T). On the 3 that burn ligands, the mean absolute error was 1.68 eV (2.7% of the mean size) in ωB97M-V, 1.68 (2.7%) in ωB97M(2) and 0.32 (2.1%) in CCSD(T) (on the 1 that gave a value). No scored case had Rh or Ir. The double hybrid ωB97M(2) can break down on Ni and Co complexes: it gives 4.0 eV for Ni(CO)4 → Ni + 4 CO, over twice CCSD(T)'s 1.9. No scored case had Co.", "enthalpy_at_25_°C_eV": {"ωB97M-V": 26.45, "ωB97M(2)": 25.72}}}, "doses": [{"dose": "Ni(iPr-dad)2", "sum": "Ni(iPr-dad)2(g) → Ni(s) + 4 HCN(g) + 14 H2(g) + 6 C2*", "steps": [{"step": "Ni(iPr-dad)2(g) → Ni(iPr-dad)2*", "rev-vdW-DF2": [-2.99, 0.0, 3.6, 3.6, 3.6], "r²SCAN+rVV10": [-3.67, 0.0, 3.6, 3.6, 3.6], "optB88-vdW": [-3.04, 0.0, 3.6, 3.6, 3.6], "RPBE": [1.14, 1.14, -17.4, -15.3, -13.7]}, {"step": "Ni(iPr-dad)2* → Ni(CH3CH(CH3)NCHCHNC(CH3)CH3)(iPr-dad)* + H*", "rev-vdW-DF2": [-0.85, 0.75, 7.4, 8.5, 9.3], "r²SCAN+rVV10": [-0.99, 0.53, 9.7, 10.5, 11.0], "optB88-vdW": [-0.72, 0.81, 6.8, 8.0, 8.9], "RPBE": [-0.58, 0.92, 5.6, 7.1, 8.1], "bonds_at_the_saddle": "C–H 1.44 Å", "log10_prefactor": 15.1}, {"step": "Ni(CH3CH(CH3)NCHCHNC(CH3)CH3)(iPr-dad)* → Ni(iPr-dad)* + CH3CH(CH3)NCHCHNC(CH3)CH3*", "rev-vdW-DF2": [-0.05, 1.17, 0.6, 2.8, 4.3], "r²SCAN+rVV10": [0.11, 1.28, -0.6, 1.8, 3.5], "optB88-vdW": [-0.07, 1.09, 1.4, 3.4, 4.9], "RPBE": [-0.7, 1.0, 2.4, 4.3, 5.6], "bonds_at_the_saddle": "Ni–N 2.72 Å", "log10_prefactor": 13.0}, {"step": "Ni(iPr-dad)* → Ni(CH3CH(CH3)NCHCHNC(CH3)CH3)* + H*", "rev-vdW-DF2": [-0.03, 0.56, 8.7, 9.5, 10.0], "r²SCAN+rVV10": [-0.18, 0.53, 9.0, 9.7, 10.3], "optB88-vdW": [0.06, 0.64, 7.8, 8.8, 9.4], "RPBE": [0.08, 0.83, 5.9, 7.1, 8.0], "bonds_at_the_saddle": "C–H 1.60 Å", "log10_prefactor": 14.4}, {"step": "Ni(CH3CH(CH3)NCHCHNC(CH3)CH3)* → Ni* + CH3CH(CH3)NCHCHNC(CH3)CH3*", "note": "Its top is the highest of several saddles.", "rev-vdW-DF2": [0.25, 0.75, 3.7, 5.1, 6.0], "r²SCAN+rVV10": [0.34, 0.92, 1.9, 3.6, 4.7], "optB88-vdW": [0.26, 0.77, 3.5, 4.9, 5.8], "RPBE": [0.25, 1.11, -0.1, 1.9, 3.3], "bonds_at_the_saddle": "Ni–N 2.78 Å", "log10_prefactor": 11.6}, {"step": "CH3CH(CH3)NCHCHNC(CH3)CH3* → CH3CH(CH3)NCHCNC(CH3)CH3* + H*", "times": "2", "rev-vdW-DF2": [-0.22, 0.41, 10.3, 10.8, 11.2], "r²SCAN+rVV10": [-0.22, 0.44, 9.9, 10.6, 11.0], "optB88-vdW": [-0.17, 0.49, 9.4, 10.1, 10.6], "RPBE": [-0.21, 0.43, 10.0, 10.6, 11.0], "bonds_at_the_saddle": "C–H 1.64 Å", "log10_prefactor": 14.4}, {"step": "CH3CH(CH3)NCHCNC(CH3)CH3* → CH3CH(CH3)NCHCNC(CH2)CH3* + H*", "times": "2", "rev-vdW-DF2": [0.05, 0.81, 5.0, 6.2, 7.1], "r²SCAN+rVV10": [0.0, 0.81, 5.0, 6.2, 7.0], "optB88-vdW": [0.2, 0.92, 3.8, 5.2, 6.2], "RPBE": [0.59, 1.24, 0.4, 2.4, 3.9], "bonds_at_the_saddle": "C–H 1.42 Å", "log10_prefactor": 13.3}, {"step": "CH3CH(CH3)NCHCNC(CH2)CH3* → CH3CH(CH3)NCHCNC(CH2)CH2* + H*", "times": "2", "rev-vdW-DF2": [-0.13, 0.54, 8.2, 9.0, 9.5], "r²SCAN+rVV10": [-0.1, 0.6, 7.6, 8.5, 9.1], "optB88-vdW": [-0.12, 0.58, 7.8, 8.6, 9.3], "RPBE": [0.02, 0.66, 6.9, 7.9, 8.7], "bonds_at_the_saddle": "C–H 1.44 Å", "log10_prefactor": 13.7}, {"step": "CH3CH(CH3)NCHCNC(CH2)CH2* → CH3CH(CH2)NCHCNC(CH2)CH2* + H*", "times": "2", "rev-vdW-DF2": [0.15, 0.79, 5.8, 6.9, 7.8], "r²SCAN+rVV10": [0.02, 0.78, 5.9, 7.1, 7.9], "optB88-vdW": [0.26, 0.89, 4.7, 6.1, 7.1], "RPBE": [0.53, 1.08, 2.7, 4.4, 5.6], "bonds_at_the_saddle": "C–H 1.59 Å", "log10_prefactor": 13.9}, {"step": "CH3CH(CH2)NCHCNC(CH2)CH2* → CH3CH(CH)NCHCNC(CH2)CH2* + H*", "times": "2", "rev-vdW-DF2": [-0.18, 0.42, 9.9, 10.5, 11.0], "r²SCAN+rVV10": [-0.12, 0.44, 9.8, 10.4, 10.9], "optB88-vdW": [-0.11, 0.5, 9.1, 9.8, 10.4], "RPBE": [-0.08, 0.5, 9.1, 9.8, 10.4], "bonds_at_the_saddle": "C–H 1.68 Å", "log10_prefactor": 14.3}, {"step": "CH3CH(CH)NCHCNC(CH2)CH2* → CH3CH(C)NCHCNC(CH2)CH2* + H*", "times": "2", "rev-vdW-DF2": [-0.14, 0.58, 8.1, 9.0, 9.6], "r²SCAN+rVV10": [0.04, 0.78, 6.0, 7.2, 8.1], "optB88-vdW": [-0.13, 0.63, 7.6, 8.6, 9.2], "RPBE": [-0.16, 0.59, 8.1, 9.0, 9.6], "bonds_at_the_saddle": "C–H 1.49 Å", "log10_prefactor": 14.1}, {"step": "CH3CH(C)NCHCNC(CH2)CH2* → CH3CH(C)NCHCNC(CH)CH2* + H*", "times": "2", "rev-vdW-DF2": [0.43, 1.08, 3.6, 5.4, 6.6], "r²SCAN+rVV10": [0.51, 1.2, 2.4, 4.3, 5.7], "optB88-vdW": [0.57, 1.23, 2.0, 4.0, 5.5], "RPBE": [0.61, 1.3, 1.3, 3.5, 5.0], "bonds_at_the_saddle": "C–H 1.83 Å", "log10_prefactor": 14.9}, {"step": "CH3CH(C)NCHCNC(CH)CH2* → CH3CH(C)NCHCNCCH2* + CH*", "times": "2", "rev-vdW-DF2": [0.21, 0.43, 8.5, 9.3, 9.8], "r²SCAN+rVV10": [0.34, 0.48, 8.0, 8.9, 9.5], "optB88-vdW": [0.14, 0.44, 8.4, 9.2, 9.8], "RPBE": [0.12, 0.43, 8.5, 9.3, 9.8], "bonds_at_the_saddle": "C–C 1.93 Å", "log10_prefactor": 13.1}, {"step": "CH3CH(C)NCHCNCCH2* → CH3CH(C)NCHCNCCH* + H*", "times": "2", "rev-vdW-DF2": [-0.12, 0.64, 7.6, 8.6, 9.3], "r²SCAN+rVV10": [-0.1, 0.65, 7.5, 8.6, 9.3], "optB88-vdW": [-0.12, 0.66, 7.3, 8.4, 9.2], "RPBE": [-0.18, 0.57, 8.3, 9.2, 9.9], "bonds_at_the_saddle": "C–H 1.65 Å", "log10_prefactor": 14.3}, {"step": "CH3CH(C)NCHCNCCH* → CH3CH(C)NCHCNC* + CH*", "times": "2", "rev-vdW-DF2": [-0.23, 0.86, 3.8, 5.3, 6.4], "r²SCAN+rVV10": [-0.18, 0.9, 3.4, 5.0, 6.1], "optB88-vdW": [-0.17, 0.87, 3.7, 5.2, 6.3], "RPBE": [-0.11, 0.86, 3.8, 5.3, 6.4], "bonds_at_the_saddle": "C–C 2.08 Å", "log10_prefactor": 12.9}, {"step": "CH3CH(C)NCHCNC* → CH3CH(C)NCHC* + CN*", "times": "2", "rev-vdW-DF2": [-0.28, 0.64, 6.8, 8.0, 8.8], "r²SCAN+rVV10": [-0.4, 0.6, 7.3, 8.4, 9.1], "optB88-vdW": [-0.3, 0.61, 7.1, 8.2, 9.0], "RPBE": [-0.54, 0.57, 7.6, 8.6, 9.3], "bonds_at_the_saddle": "N–C 1.89 Å", "log10_prefactor": 13.6}, {"step": "CH3CH(C)NCHC* → CH3C(C)NCHC* + H*", "times": "2", "rev-vdW-DF2": [-0.48, 0.55, 8.9, 9.7, 10.3], "r²SCAN+rVV10": [-0.54, 0.48, 9.6, 10.2, 10.7], "optB88-vdW": [-0.44, 0.62, 8.2, 9.1, 9.7], "RPBE": [-0.44, 0.72, 7.1, 8.2, 8.9], "bonds_at_the_saddle": "C–H 1.52 Å", "log10_prefactor": 14.5}, {"step": "CH3C(C)NCHC* → CH2C(C)NCHC* + H*", "times": "2", "rev-vdW-DF2": [0.56, 1.25, 0.3, 2.3, 3.8], "r²SCAN+rVV10": [0.56, 1.39, -1.2, 1.1, 2.7], "optB88-vdW": [0.71, 1.37, -1.0, 1.3, 2.9], "RPBE": [1.1, 1.68, -4.4, -1.5, 0.5], "bonds_at_the_saddle": "C–H 1.56 Å", "log10_prefactor": 13.3}, {"step": "CH2C(C)NCHC* → CHC(C)NCHC* + H*", "times": "2", "rev-vdW-DF2": [0.08, 0.65, 7.5, 8.5, 9.3], "r²SCAN+rVV10": [0.18, 0.73, 6.7, 7.9, 8.7], "optB88-vdW": [0.12, 0.7, 7.0, 8.1, 8.9], "RPBE": [0.17, 0.75, 6.5, 7.7, 8.6], "bonds_at_the_saddle": "C–H 1.78 Å", "log10_prefactor": 14.3}, {"step": "CHC(C)NCHC* → CCHNCC* + CH*", "times": "2", "rev-vdW-DF2": [-0.17, 0.68, 6.4, 7.6, 8.5], "r²SCAN+rVV10": [-0.18, 0.71, 6.0, 7.3, 8.2], "optB88-vdW": [-0.21, 0.69, 6.3, 7.5, 8.4], "RPBE": [-0.27, 0.69, 6.3, 7.5, 8.4], "bonds_at_the_saddle": "C–C 1.94 Å", "log10_prefactor": 13.6}, {"step": "CCHNCC* → CCHNC* + C*", "times": "2", "rev-vdW-DF2": [0.31, 1.31, -0.9, 1.5, 3.2], "r²SCAN+rVV10": [0.44, 1.37, -1.5, 1.0, 2.7], "optB88-vdW": [0.34, 1.37, -1.6, 0.9, 2.7], "RPBE": [0.43, 1.43, -2.2, 0.4, 2.3], "bonds_at_the_saddle": "C–C 1.98 Å", "log10_prefactor": 13.0}, {"step": "CCHNC* → CHC* + CN*", "times": "2", "rev-vdW-DF2": [-0.03, 1.13, 2.2, 4.2, 5.7], "r²SCAN+rVV10": [-0.44, 0.94, 4.2, 5.9, 7.1], "optB88-vdW": [0.02, 1.1, 2.6, 4.5, 5.9], "RPBE": [0.2, 1.25, 0.9, 3.2, 4.8], "bonds_at_the_saddle": "C–N 2.03 Å", "log10_prefactor": 14.2}, {"step": "2 CH* → C2H2*", "times": "3", "rev-vdW-DF2": [-0.32, 0.75, 5.0, 6.5, 7.4], "r²SCAN+rVV10": [-0.52, 0.66, 6.0, 7.3, 8.1], "optB88-vdW": [-0.28, 0.78, 4.6, 6.1, 7.2], "RPBE": [-0.31, 0.78, 4.7, 6.2, 7.2], "bonds_at_the_saddle": "C–C 1.90 Å", "log10_prefactor": 13.0}, {"step": "C2H2* → CHC* + H*", "times": "3", "rev-vdW-DF2": [0.31, 1.13, 2.9, 4.8, 6.1], "r²SCAN+rVV10": [0.29, 1.13, 2.9, 4.8, 6.2], "optB88-vdW": [0.34, 1.17, 2.4, 4.4, 5.8], "RPBE": [0.39, 1.24, 1.7, 3.9, 5.3], "bonds_at_the_saddle": "C–H 1.77 Å", "log10_prefactor": 14.7}, {"step": "CHC* → C2* + H*", "times": "5", "rev-vdW-DF2": [0.51, 1.3, 1.0, 3.1, 4.7], "r²SCAN+rVV10": [0.42, 1.28, 1.2, 3.3, 4.8], "optB88-vdW": [0.53, 1.35, 0.4, 2.6, 4.2], "RPBE": [0.57, 1.35, 0.4, 2.7, 4.3], "bonds_at_the_saddle": "C–H 1.46 Å", "log10_prefactor": 14.5}, {"step": "CN* + H* → HCN*", "times": "4", "rev-vdW-DF2": [-0.07, 1.0, 3.3, 5.2, 6.5], "r²SCAN+rVV10": [0.06, 1.1, 2.3, 4.3, 5.7], "optB88-vdW": [-0.07, 1.02, 3.1, 5.0, 6.3], "RPBE": [-0.09, 1.0, 3.3, 5.2, 6.5], "bonds_at_the_saddle": "C–H 1.66 Å", "log10_prefactor": 13.9}, {"step": "HCN* → HCN(g)", "times": "4", "rev-vdW-DF2": [1.7, 1.7, -0.9, 2.2, 4.3], "r²SCAN+rVV10": [1.92, 1.92, -3.2, 0.3, 2.7], "optB88-vdW": [1.55, 1.55, 0.7, 3.5, 5.4], "RPBE": [0.83, 0.83, 8.3, 9.8, 10.8], "log10_prefactor": 17.1}, {"step": "2 C* → C2*", "rev-vdW-DF2": [-0.36, 1.11, 1.7, 3.7, 5.2], "r²SCAN+rVV10": [-0.66, 1.13, 1.5, 3.5, 5.0], "optB88-vdW": [-0.37, 1.12, 1.6, 3.6, 5.1], "RPBE": [-0.51, 1.05, 2.4, 4.3, 5.6], "bonds_at_the_saddle": "C–C 2.00 Å", "log10_prefactor": 13.5}, {"step": "2 H* → H2*, with no saddle by assumption", "times": "14", "note": "Many starts of H2* fell apart as they relaxed on the learned potential PET-MAD, so the simulation lets it split and rejoin with no saddle, beside any path that has one. DFT didn't test that.", "reaction_energy_eV": {"rev-vdW-DF2": 0.82, "r²SCAN+rVV10": 0.85, "optB88-vdW": 0.79, "RPBE": 0.76}}, {"step": "H2* → H2(g)", "times": "14", "rev-vdW-DF2": [0.26, 0.26, 11.8, 12.2, 12.4], "r²SCAN+rVV10": [0.35, 0.35, 10.9, 11.4, 11.7], "optB88-vdW": [0.2, 0.2, 12.5, 12.7, 12.9], "RPBE": [0.0, 0.0, 13.0, 13.1, 13.1], "log10_prefactor": 14.4}, {"step": "Ni* → Ni(s)", "reaction_energy_eV": {"rev-vdW-DF2": -1.17, "r²SCAN+rVV10": -1.26, "optB88-vdW": -1.11, "RPBE": -1.05}}]}, {"dose": "HCOOH", "sum": "12 HCOOH(g) + 6 C2* → 24 CO(g) + 12 H2(g)", "steps": [{"step": "HCOOH(g) → HCOOH*", "times": "12", "rev-vdW-DF2": [-0.67, 0.0, 5.1, 5.0, 5.0], "r²SCAN+rVV10": [-0.84, 0.0, 5.1, 5.0, 5.0], "optB88-vdW": [-0.71, 0.0, 5.1, 5.0, 5.0], "RPBE": [-0.05, 0.0, 1.9, 1.9, 2.0]}, {"step": "HCOOH* → COOH* + H*", "times": "12", "rev-vdW-DF2": [-0.4, 0.52, 8.0, 8.8, 9.3], "r²SCAN+rVV10": [-0.5, 0.44, 8.8, 9.4, 9.9], "optB88-vdW": [-0.33, 0.59, 7.2, 8.1, 8.8], "RPBE": [-0.18, 0.72, 5.8, 7.0, 7.8], "bonds_at_the_saddle": "C–H 1.33 Å", "log10_prefactor": 13.3}, {"step": "COOH* → CO* + OH*", "times": "12", "rev-vdW-DF2": [-1.06, 0.46, 9.2, 10.0, 10.5], "r²SCAN+rVV10": [-1.19, 0.44, 9.4, 10.2, 10.7], "optB88-vdW": [-1.07, 0.4, 9.8, 10.4, 10.9], "RPBE": [-0.88, 0.42, 9.5, 10.3, 10.8], "bonds_at_the_saddle": "C–O 1.76 Å", "log10_prefactor": 14.0}, {"step": "OH* → H* + O*", "times": "12", "rev-vdW-DF2": [-0.22, 1.03, 4.0, 5.6, 6.8], "r²SCAN+rVV10": [-0.03, 1.27, 1.5, 3.6, 5.0], "optB88-vdW": [-0.19, 1.09, 3.4, 5.1, 6.3], "RPBE": [-0.18, 1.05, 3.9, 5.5, 6.7], "bonds_at_the_saddle": "O–H 1.32 Å", "log10_prefactor": 14.7}, {"step": "C2* + H* → CHC*", "times": "6", "rev-vdW-DF2": [-0.51, 0.79, 5.5, 6.9, 7.9], "r²SCAN+rVV10": [-0.42, 0.86, 4.7, 6.3, 7.4], "optB88-vdW": [-0.53, 0.82, 5.1, 6.6, 7.6], "RPBE": [-0.57, 0.78, 5.6, 7.0, 7.9], "bonds_at_the_saddle": "C–H 1.46 Å", "log10_prefactor": 13.8}, {"step": "CHC* + H* → C2H2*", "times": "6", "rev-vdW-DF2": [-0.31, 0.82, 5.1, 6.6, 7.7], "r²SCAN+rVV10": [-0.29, 0.84, 4.9, 6.5, 7.6], "optB88-vdW": [-0.34, 0.83, 4.9, 6.5, 7.6], "RPBE": [-0.39, 0.85, 4.8, 6.3, 7.5], "bonds_at_the_saddle": "C–H 1.77 Å", "log10_prefactor": 13.8}, {"step": "C2H2* → 2 CH*", "times": "6", "rev-vdW-DF2": [0.32, 1.07, 2.0, 4.0, 5.3], "r²SCAN+rVV10": [0.52, 1.18, 0.8, 2.9, 4.4], "optB88-vdW": [0.28, 1.07, 2.0, 4.0, 5.3], "RPBE": [0.31, 1.09, 1.8, 3.8, 5.2], "bonds_at_the_saddle": "C–C 1.90 Å", "log10_prefactor": 13.3}, {"step": "CH* + O* → HCO*", "times": "12", "rev-vdW-DF2": [0.52, 1.46, -2.2, 0.5, 2.4], "r²SCAN+rVV10": [0.6, 1.5, -2.7, 0.2, 2.1], "optB88-vdW": [0.49, 1.47, -2.3, 0.4, 2.4], "RPBE": [0.38, 1.47, -2.3, 0.5, 2.4], "bonds_at_the_saddle": "C–O 1.78 Å", "log10_prefactor": 13.4}, {"step": "HCO* → CO* + H*", "times": "12", "rev-vdW-DF2": [-1.26, 0.21, 11.3, 11.7, 11.9], "r²SCAN+rVV10": [-1.22, 0.16, 11.8, 12.1, 12.2], "optB88-vdW": [-1.21, 0.25, 10.9, 11.3, 11.6], "RPBE": [-1.31, 0.22, 11.2, 11.6, 11.8], "bonds_at_the_saddle": "C–H 1.17 Å", "log10_prefactor": 13.5}, {"step": "CO* → CO(g)", "times": "24", "rev-vdW-DF2": [2.01, 2.01, -4.7, -1.1, 1.4], "r²SCAN+rVV10": [2.03, 2.03, -4.9, -1.3, 1.2], "optB88-vdW": [1.93, 1.93, -3.9, -0.4, 2.0], "RPBE": [1.48, 1.48, 1.0, 3.6, 5.4], "log10_prefactor": 16.5}, {"step": "2 H* → H2*", "times": "12", "rev-vdW-DF2": [0.82, 0.89, 5.2, 6.9, 8.1], "r²SCAN+rVV10": [0.85, 0.92, 4.8, 6.6, 7.9], "optB88-vdW": [0.79, 0.89, 5.3, 7.0, 8.2], "RPBE": [0.76, 0.85, 5.8, 7.4, 8.5], "bonds_at_the_saddle": "H–H 1.13 Å", "log10_prefactor": 14.8}, {"step": "H2* → H2(g)", "times": "12", "values": "as above"}]}]}, "competing_reactions": {"fastest_steps_of_each_reactant_and_ligand": {"Ni(iPr-dad)2*": [{"step": "Ni(iPr-dad)2* → Ni(CH3CH(CH3)NCHCHNC(CH3)CH3)(iPr-dad)* + H*", "values": "as above"}, {"step": "Ni(iPr-dad)2* → Ni(iPr-dad)* + iPr-dad*", "note": "Its top is the highest of several saddles.", "rev-vdW-DF2": [-0.73, 1.77, -3.8, -0.5, 1.8], "r²SCAN+rVV10": [-0.8, 1.74, -3.4, -0.2, 2.0], "optB88-vdW": [-0.66, 1.66, -2.6, 0.4, 2.6], "RPBE": [-1.09, 1.22, 2.1, 4.3, 5.9], "bonds_at_the_saddle": "Ni–N 2.81 Å", "log10_prefactor": 15.1}, {"step": "Ni(iPr-dad)2* → Ni(iPr-dad)2(g)", "rev-vdW-DF2": [2.99, 2.99, -9.9, -4.3, -0.5], "r²SCAN+rVV10": [3.67, 3.67, -17.2, -10.4, -5.6], "optB88-vdW": [3.04, 3.04, -10.5, -4.8, -0.8], "RPBE": [-1.14, 0.0, 13.0, 13.1, 13.1], "log10_prefactor": 21.9}], "HCOOH*": [{"step": "HCOOH* → HCOO* + H*", "rev-vdW-DF2": [-0.71, 0.37, 10.8, 11.2, 11.5], "r²SCAN+rVV10": [-1.0, 0.38, 10.8, 11.2, 11.5], "optB88-vdW": [-0.73, 0.38, 10.8, 11.2, 11.5], "RPBE": [-0.52, 0.45, 9.9, 10.5, 10.9], "bonds_at_the_saddle": "O–H 1.48 Å", "log10_prefactor": 14.5}, {"step": "HCOOH* → HCOOH(g)", "rev-vdW-DF2": [0.67, 0.67, 9.7, 10.8, 11.5], "r²SCAN+rVV10": [0.84, 0.84, 7.8, 9.3, 10.2], "optB88-vdW": [0.71, 0.71, 9.2, 10.4, 11.2], "RPBE": [0.05, 0.05, 13.0, 13.1, 13.1], "log10_prefactor": 16.6}, {"step": "HCOOH* → COOH* + H*", "values": "as above"}], "iPr-dad*": [{"step": "iPr-dad* → 2 CH3CH(CH3)NCH*", "rev-vdW-DF2": [-0.11, 0.45, 8.7, 9.5, 10.1], "r²SCAN+rVV10": [0.08, 0.59, 7.3, 8.3, 9.1], "optB88-vdW": [-0.09, 0.51, 8.2, 9.1, 9.7], "RPBE": [-0.33, 0.44, 8.9, 9.6, 10.2], "bonds_at_the_saddle": "C–C 1.88 Å", "log10_prefactor": 13.5}, {"step": "iPr-dad* → CH3CH(CH3)NCHCHNC(CH3)CH3* + H*", "rev-vdW-DF2": [-0.17, 0.73, 6.7, 7.8, 8.5], "r²SCAN+rVV10": [-0.09, 0.8, 5.9, 7.2, 8.0], "optB88-vdW": [-0.14, 0.82, 5.7, 7.0, 7.8], "RPBE": [-0.19, 0.98, 4.0, 5.6, 6.7], "bonds_at_the_saddle": "C–H 1.54 Å", "log10_prefactor": 14.2}, {"step": "iPr-dad* → iPr-dad(g)", "rev-vdW-DF2": [2.66, 2.66, -8.1, -3.2, 0.2], "r²SCAN+rVV10": [3.2, 3.2, -13.8, -8.0, -3.9], "optB88-vdW": [2.65, 2.65, -7.9, -3.1, 0.3], "RPBE": [0.09, 0.09, 13.0, 13.1, 13.1], "log10_prefactor": 20.2}]}, "the_precursor_alone": {"about": "One dose and purge of the precursor on the clean face at 400 °C, in rev-vdW-DF2's simulation.", "gases_given_off_less_taken_up_per_nm2": {"H2(g)": 15, "HCN(g)": 1.8, "Ni(iPr-dad)2(g)": -1.1}, "left_on_each_nm2": {"CCHNCC*": 2.8, "CHCC*": 1.6, "C2*": 0.31}, "one_of_its_routes": "Ni(iPr-dad)2(g) → Ni(s) + 2 CCHNCC* + 2 HCN(g) + 2 CHCC* + 13 H2(g)", "steps": [{"step": "Ni(iPr-dad)2(g) → Ni(iPr-dad)2*", "values": "as above"}, {"step": "Ni(iPr-dad)2* → Ni(CH3CH(CH3)NCHCHNC(CH3)CH3)(iPr-dad)* + H*", "values": "as above"}, {"step": "Ni(CH3CH(CH3)NCHCHNC(CH3)CH3)(iPr-dad)* → Ni(iPr-dad)* + CH3CH(CH3)NCHCHNC(CH3)CH3*", "values": "as above"}, {"step": "Ni(iPr-dad)* → Ni(CH3CH(CH3)NCHCHNC(CH3)CH3)* + H*", "values": "as above"}, {"step": "Ni(CH3CH(CH3)NCHCHNC(CH3)CH3)* → Ni* + CH3CH(CH3)NCHCHNC(CH3)CH3*", "values": "as above"}, {"step": "CH3CH(CH3)NCHCHNC(CH3)CH3* → CH3CH(CH3)NCHCNC(CH3)CH3* + H*", "times": "2", "values": "as above"}, {"step": "CH3CH(CH3)NCHCNC(CH3)CH3* → CH3CH(CH3)NCHCNC(CH2)CH3* + H*", "times": "2", "values": "as above"}, {"step": "CH3CH(CH3)NCHCNC(CH2)CH3* → CH3CH(CH3)NCHCNC(CH2)CH2* + H*", "times": "2", "values": "as above"}, {"step": "CH3CH(CH3)NCHCNC(CH2)CH2* → CH3CH(CH2)NCHCNC(CH2)CH2* + H*", "times": "2", "values": "as above"}, {"step": "CH3CH(CH2)NCHCNC(CH2)CH2* → CH3CH(CH)NCHCNC(CH2)CH2* + H*", "times": "2", "values": "as above"}, {"step": "CH3CH(CH)NCHCNC(CH2)CH2* → CH3CH(C)NCHCNC(CH2)CH2* + H*", "times": "2", "values": "as above"}, {"step": "CH3CH(C)NCHCNC(CH2)CH2* → CH3CH(C)NCHCNC(CH)CH2* + H*", "times": "2", "values": "as above"}, {"step": "CH3CH(C)NCHCNC(CH)CH2* → CH3CH(C)NCHCNCCH2* + CH*", "times": "2", "values": "as above"}, {"step": "CH3CH(C)NCHCNCCH2* → CH3CH(C)NCHCNCCH* + H*", "times": "2", "values": "as above"}, {"step": "CH3CH(C)NCHCNCCH* → CH3CH(C)NCHCNC* + CH*", "times": "2", "values": "as above"}, {"step": "CH3CH(C)NCHCNC* → CH3CH(C)NCHC* + CN*", "times": "2", "values": "as above"}, {"step": "CH3CH(C)NCHC* → CH3C(C)NCHC* + H*", "times": "2", "values": "as above"}, {"step": "CH3C(C)NCHC* → CH2C(C)NCHC* + H*", "times": "2", "values": "as above"}, {"step": "CH2C(C)NCHC* → CHC(C)NCHC* + H*", "times": "2", "values": "as above"}, {"step": "CHC(C)NCHC* → CCHNCC* + CH*", "times": "2", "values": "as above"}, {"step": "2 CH* → C2H2*", "times": "2", "values": "as above"}, {"step": "C2H2* → CHC* + H*", "times": "2", "values": "as above"}, {"step": "CHC* → C2* + H*", "times": "2", "values": "as above"}, {"step": "CN* + H* → HCN*", "times": "2", "values": "as above"}, {"step": "HCN* → HCN(g)", "times": "2", "values": "as above"}, {"step": "C2* + CH* → CHCC*", "times": "2", "rev-vdW-DF2": [-0.22, 0.92, 3.3, 5.0, 6.2], "r²SCAN+rVV10": [-0.19, 1.01, 2.4, 4.3, 5.6], "optB88-vdW": [-0.23, 0.95, 3.0, 4.8, 6.0], "RPBE": [-0.25, 0.96, 2.9, 4.7, 5.9], "bonds_at_the_saddle": "C–C 1.94 Å", "log10_prefactor": 13.1}, {"step": "2 H* → H2*, with no saddle by assumption", "times": "13", "values": "as above"}, {"step": "H2* → H2(g)", "times": "13", "values": "as above"}, {"step": "Ni* → Ni(s)", "values": "as above"}]}, "by_thermodynamics": {"about": "Each reactant's most favourable overall reaction by itself or with the film, whatever its rate, among the calculated solids and this network's gases, by rev-vdW-DF2's free energy at 300 °C.", "Ni(iPr-dad)2": {"reaction": "Ni(iPr-dad)2(g) → Ni(s) + 8 C(s) + 2 N2(g) + 8 CH4(g)", "electronic energy, and free energy at 200, 300 and 400 °C with each gas at 1 bar, in eV": {"rev-vdW-DF2": [-4.5, -11.27, -12.51, -13.73], "r²SCAN+rVV10": [-4.63, -11.39, -12.64, -13.86], "optB88-vdW": [-4.61, -11.37, -12.62, -13.84], "RPBE": [-6.03, -12.8, -14.04, -15.27]}, "agreement": "The functionals agree on the sign at 300 °C, where they differ by up to 1.53 eV, or 12% of its mean size."}, "HCOOH": {"reaction": "HCOOH(g) → 3/4 CO2(g) + 1/4 CH4(g) + 1/2 H2O(g)", "electronic energy, and free energy at 200, 300 and 400 °C with each gas at 1 bar, in eV": {"rev-vdW-DF2": [-0.48, -0.78, -0.84, -0.9], "r²SCAN+rVV10": [-0.51, -0.81, -0.87, -0.93], "optB88-vdW": [-0.5, -0.8, -0.86, -0.92], "RPBE": [-0.62, -0.92, -0.98, -1.04]}, "agreement": "The functionals agree on the sign at 300 °C, where they differ by up to 0.14 eV, or 16% of its mean size."}}, "decomposition_in_the_gas": {"method": "Single points in Gaussian bases in our DFT code, on PBE0-D3(BJ) structures, for the single steps that a search with the learned potential OrbMol-v2 found likeliest. Saddles have transition-state theory's rates, and bonds that break without one a ceiling, from rejoining at every collision. The rates are for 10 Pa of the vapour in 100 Pa of N2, and are forward ones alone, so less is lost where the products rejoin. Surfaces, chains and routes of several steps aren't counted, and can be far faster. Against 5 measured rates of silanes' and aluminium alkyls' eliminations at high pressure, the rates were off by a mean factor of 18.1 in ωB97M-V, 19.8 in PBE0-D3(BJ) and 86.0 in r²SCAN-D4. As free-energy barriers, in ωB97M-V, 8 differences between them of over 0.2 eV (0.68 on average) were 29% off, and 100% had the right sign. So ωB97M-V missed our pass mark (tenfold, with differences under 50% off and 85% right in sign). No transition metal's rate was checked, nor the slowing at low pressure. These rates aren't in the simulation.", "Ni(iPr-dad)2": {"fastest_at_400_°C": "Ni(iPr-dad)2 → Ni(iPr-dad) + iPr-dad", "doubts": ["Some of these results are doubtful; see the notes after them."], "log10 of a ceiling on the calculated channels' forward rate per second at 200, 300 and 400 °C": {"ωB97M-V": [-4.8, -0.2, 3.0], "PBE0-D3(BJ)": [-4.6, -0.4, 2.6], "r²SCAN-D4": [-3.1, 0.8, 3.5], "ωB97M(2)": [-3.0, 1.3, 4.3]}, "notes_on_the_results": {"doubts": ["The fastest channel, Ni(iPr-dad)2 → Ni(iPr-dad) + iPr-dad, needs a change of spin, so its real rate may be lower by many powers of ten."]}}, "HCOOH": {"fastest_at_400_°C": "HCOOH → H2O + CO", "log10 of the calculated channels' forward rate per second at 200, 300 and 400 °C": {"ωB97M-V": [-18.4, -13.1, -9.4], "PBE0-D3(BJ)": [-18.0, -12.8, -9.1], "r²SCAN-D4": [-16.7, -11.7, -8.2], "ωB97M(2)": [-18.3, -13.0, -9.3], "CCSD(T)": [-18.4, -13.1, -9.3]}}}}, "simulated_growth": {"about": "Simulated every 25 °C. Growth is the metal's atoms a nm² in the last cycle, and counts from 0.15. It's unlimited, as in chemical vapour deposition, if it's over 30 or if a dose of the precursor by itself still deposits over a quarter as much after 200 to 1,900 s of it, on the shared steps, which lack any traps or routes that this cycle's add. That deposit may then still be changing, by tenfold or more. What one reactant deposits otherwise is named at about that share, and etching is a net loss of the metal. Such rates assume an endless supply of gas. Self-limited growth needn't be saturated, since the cycle may clear the residues that stop a reactant by itself. A window is where growth is self-limited, the metal's share of the deposit is within 9 at.% of the film's, the precursor doesn't go on depositing with its residues, and no foreign solid is named. One is named only if it's favoured at the end of every dose (in unlimited growth, of the precursor's), among the elements and the incomplete set of compounds, nearly all binary, that were calculated. The face also has to hold over one atom a nm² of each of its foreign elements, even if only in whole ligands, so a solid may be favoured within a window too. Of several, the one that gains most for each of its atoms is named, though another may be more stable. Where the cycles swing, and no solid passes that test in all of them, one that passes it in over half of them is named. All four functionals put every checked deposition from a halide, a carbonyl or RuO4 too far uphill, by about half of its enthalpy's mean size, so a lack of growth, or etching, may be false even where they agree.", "doubt": "With no Hubbard U, rev-vdW-DF2 forms NiO from its elements with a static energy of -1.50 eV, 40% less in size than r²SCAN+rVV10's -2.51, so it may miss an oxide. The precursor's carbon has no sink in the model's main runs, so any that stays shuts the face, and limits the growth by assumption. A lack of deposition by the precursor alone, or a window's upper end, is therefore no sign that it's stable. In the other limit, if its carbon can also become graphite with no barrier, which may be too easy, the precursor alone first goes on depositing at 200 °C in rev-vdW-DF2. Only bare C atoms and chains become graphite, so any other fragments can jam the face, and delay that by over 100 K. At 325 °C in optB88-vdW the cycles don't settle, but swing, and their mean is given. Such swings need the model's uniform layer, and may not be real.", "rev-vdW-DF2": {"outcomes": {"50 to 275 °C": "no growth of Ni, with solid C favoured", "300 °C": "self-limited growth, with solid C favoured", "325 to 650 °C": "self-limited growth"}, "°C": [100, 150, 200, 250, 300, 350, 400], "Ni in a cycle": [0, 0, 0, 0, 0.18, 1.1, 1.4], "Ni from the precursor alone, with no sink for its carbon": [0.0089, 0, 0, 0, 0, 0, 0], "Ni from the precursor alone, if its residues can form solids, and its carbon graphite, with no barrier": [0.0089, 0, 0.21, 1.9, 13, 130, 950], "C left in broken ligands by its first dose": [8.4, 13, 18, 17, 17, 17, 16], "at_275_°C_where_the_cycles_give_no_growth": {"left_on_each_nm2": {"O*": 4.7, "CHCC*": 4.0, "CCHNCC*": 0.89, "C2*": 0.16}, "most_limiting_step": "CH* + O* → HCO*, in the dose and purge of HCOOH. Its barrier on the bare face is 1.46 eV. Made ten times faster both ways, it raises the growth a few cycles later from 0.014 to 0.12, the most of 37 tried that pile up no residue. Over the last 20 of 200 more cycles the mean growth is 0.12 with that haste, and 0.014 without."}}, "r²SCAN+rVV10": {"outcomes": {"50 to 300 °C": "no growth of Ni, with solid C favoured", "325 to 425 °C": "self-limited growth, with solid C favoured", "450 to 650 °C": "self-limited growth"}, "°C": [100, 150, 200, 250, 300, 350, 400], "Ni in a cycle": [0, 0, 0, 0.034, 0.11, 1.3, 1.2], "Ni from the precursor alone, with no sink for its carbon": [0, 0.013, 0, 0, 0, 0, 0], "Ni from the precursor alone, if its residues can form solids, and its carbon graphite, with no barrier": [0, 0.02, 0.08, 1.8, 4.5, 33, 230], "C left in broken ligands by its first dose": [8.3, 8.6, 14, 18, 18, 17, 16], "at_300_°C_where_the_cycles_give_no_growth": {"left_on_each_nm2": {"O*": 4.7, "CHCC*": 3.8, "C2*": 1.2, "CHC*": 0.11}, "most_limiting_step": "CH2CH* + H* → C2H4*, in the dose and purge of HCOOH. Its barrier on the bare face is 0.58 eV. Made ten times faster both ways, it raises the growth a few cycles later from 0.11 to 1.3, the most of 45 tried that pile up no residue. Over the last 20 of 200 more cycles the mean growth is 1.3 with that haste, and 0.11 without."}}, "optB88-vdW": {"outcomes": {"50 to 300 °C": "no growth of Ni, with solid C favoured", "325 to 650 °C": "self-limited growth"}, "°C": [100, 150, 200, 250, 300, 350, 400], "Ni in a cycle": [0, 0, 0, 0.0076, 0.15, 1.2, 1.4], "Ni from the precursor alone, with no sink for its carbon": [0, 0, 0, 0, 0, 0, 0], "Ni from the precursor alone, if its residues can form solids, and its carbon graphite, with no barrier": [0, 0, 0.044, 1.1, 4.4, 41, 320], "where_the_layer_swings_from_cycle_to_cycle_so_that_the_last_ones'_mean_is_given": "200 and 325 °C", "C left in broken ligands by its first dose": [9.2, 18, 18, 18, 18, 17, 17], "at_300_°C_where_the_cycles_give_no_growth": {"left_on_each_nm2": {"O*": 4.6, "CHCC*": 3.4, "C2*": 1.3, "CHC*": 0.19}, "most_limiting_step": "HCOOH* → HCOO* + H*, in the dose and purge of HCOOH. Its barrier on the bare face is 0.38 eV. Made ten times faster both ways, it raises the growth a few cycles later from 0.15 to 1, the most of 48 tried that pile up no residue. Over the last 20 of 200 more cycles the mean growth is 1 with that haste, and 0.15 without."}}, "RPBE": {"outcomes": {"50 to 650 °C": "no growth of Ni"}, "°C": [100, 150, 200, 250, 300, 350, 400], "Ni in a cycle": [0, 0, 0, 0, 0, 0, 0], "Ni from the precursor alone, with no sink for its carbon": [0, 0, 0, 0, 0, 0, 0], "Ni from the precursor alone, if its residues can form solids, and its carbon graphite, with no barrier": [0, 0, 0, 0, 0, 0, 0], "C left in broken ligands by its first dose": [0, 0, 0, 0, 0, 0, 0], "at_400_°C_where_the_cycles_give_no_growth": {"left_on_each_nm2": {"O*": 4.1}}}, "rev-vdW-DF2, if every adsorbate crowds every other": {"50 to 325 °C": "no growth of Ni, with solid C favoured", "350 °C": "self-limited growth, with solid C favoured", "375 to 650 °C": "self-limited growth"}}, "one_simulated_cycle": {"about": "Cycle 3 of rev-vdW-DF2's simulation at 375 °C, on each nm². Only the largest amounts are given.", "doses": [{"dose": "Ni(iPr-dad)2", "gases_given_off_less_taken_up": {"H2(g)": 17, "HCN(g)": 4.3, "CO(g)": 3.2, "Ni(iPr-dad)2(g)": -1.2, "CO2(g)": 0.011}, "left_after_its_purge": {"C2*": 2.7, "CHCC*": 1.3, "CCHNCC*": 0.64, "O*": 0.13, "C*": 0.061, "CHC*": 0.051}}, {"dose": "HCOOH", "gases_given_off_less_taken_up": {"HCOOH(g)": -1500000, "H2(g)": 1500000, "CO2(g)": 1500000, "CO(g)": 3600, "H2O(g)": 3600, "HCN(g)": 0.67, "C2H4(g)": 0.089}, "left_after_its_purge": {"O*": 3.4}}]}, "simulated_window_up_to_400_°C": {"rev-vdW-DF2": "325 to 400 °C", "r²SCAN+rVV10": "none", "optB88-vdW": "325 to 400 °C", "RPBE": "none", "agreement": "The functionals disagree on whether there is one.", "rev-vdW-DF2, if every adsorbate crowds every other": "375 to 400 °C", "what the precursor's own deposition leaves of each window if its carbon can also become graphite with no barrier": {"rev-vdW-DF2": "none", "optB88-vdW": "none"}, "caveat": "Within rev-vdW-DF2's window, a long dose of the precursor by itself favours solid C. It might go on decomposing on that solid, which the model can't show, so a real window may end far lower.", "solids_within_a_cycle": "At 375 °C rev-vdW-DF2 favours solid C after Ni(iPr-dad)2, by 0.89 eV an atom. The model keeps such atoms on top, for another dose to remove, so a real film may be less pure, or that solid.", "self-limited growth, without the window's other conditions": {"rev-vdW-DF2": "300 to 400 °C", "r²SCAN+rVV10": "325 to 400 °C", "optB88-vdW": "325 to 400 °C", "RPBE": "none"}}}